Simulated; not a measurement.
{"formula": "(NH3OH)3PO4", "space_group": "R3c", "property": "Bader charges", "method": {"name": "r²SCAN+rVV10, with Bader's analysis of the density", "program": "our DFT code", "known_error": "In our tests on over 100 crystals, our DFT code's and VASP's mean charges of an element differed by 0.01 e in the median, and by about 0.3 e at most, in perchlorates, where our DFT code's match a calculation with all the electrons."}, "notes": ["Sites are numbered by element in the order of the structure's list, and are given only where an element's atoms differ by 0.05 e or more.", "A Bader charge is not an oxidation state: in a salt it's usually smaller, and in an alloy it also counts how the atoms share the space.", "Our own script averages the atoms' charges, and gives any maximum of the density on a bond between two like atoms of a non-metal or metalloid to those atoms.", "The remaining notes are on the crystal's structure and ground state.", "In a crystal of molecules, the gap in r²SCAN+rVV10 was typically 35 to 45% narrower than by G₀W₀ in our tests."], "structure": {"cell": {"a": 10.578, "c": 10.915}, "sites": [["N", "18b", 0.0668, 0.5188, 0], ["H", "18b", 0.0555, 0.2643, 0.4057], ["H", "18b", 0.0619, 0.1705, 0.2818], ["H", "18b", 0.1464, 0.4575, 0.6064], ["H", "18b", 0.1542, 0.3612, 0.2798], ["P", "6a", 0, 0, 0.0766], ["O", "6a", 0, 0, 0.2181], ["O", "18b", 0.0267, 0.2735, 0.8795], ["O", "18b", 0.1578, 0.0637, 0.5286]], "relaxed_in": "r²SCAN+rVV10", "starting_structure": "a calculated one from the Materials Cloud three-dimensional crystals database, as copied in the data set Massive Atomic Diversity"}, "values": {"mean_charges_e": {"N": -0.66, "H": 0.55, "P": 3.86, "O": -1.22}, "charges_of_unlike_sites_e": {"H1": 0.5, "H2": 0.52, "H3": 0.65, "H4": 0.55, "O1": -1.53, "O2": -0.8, "O3": -1.53}, "mean_basin_volumes_Å3": {"N": 11.7, "H": 2.1, "P": 2.9, "O": 16.1}}, "ground_state": {"method": "r²SCAN+rVV10", "program": "our DFT code", "energy_above_hull_meV_per_atom": 241, "magnetic_order": "none"}, "run_times": {"this_property": ["Our DFT code, r²SCAN+rVV10 single point with Bader charges (46 atoms, 128 k-points): 19 s on 16 vCPUs (Intel Xeon)."]}}